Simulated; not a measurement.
{"formula": "C9H13N3O3", "space_group": "P-1", "property": "electric field gradients and quadrupole couplings", "method": {"name": "r²SCAN+rVV10", "program": "dft", "known_error": "In our tests on 74 crystals, 83 quadrupole couplings of various elements lay typically 10% from the measured ones, and within 25% four times in five, though small ones can be far off."}, "notes": ["The gradients are for atoms at rest. Vzz is the tensor's principal value of largest size. A coupling is the size of eQVzz/h, for the isotope's tabulated quadrupole moment Q (Stone, IAEA, INDC(NDS)-0833, 2021). A site's number counts its element's sites in the structure's order.", "Our tests had no ²H, and no ¹⁴N in a molecule. Where water or a CH₃, NH₃ or NH₄ group turns, a measured coupling is an average, and can be far smaller.", "The remaining notes are on the crystal's structure and ground state.", "In a crystal of molecules, the gap in r²SCAN+rVV10 was typically 35 to 45% narrower than by G₀W₀ in our tests."], "caution": "Some of these results are doubtful; see the notes after them.", "structure": {"cell": {"a": 5.023, "b": 5.194, "c": 18.216, "alpha": 88.01, "beta": 87.61, "gamma": 84.07}, "sites": [["C", "2i", 0.0507, 0.1969, 0.0829], ["C", "2i", 0.1662, 0.1555, 0.4112], ["C", "2i", 0.2313, 0.2101, 0.3306], ["C", "2i", 0.2033, 0.257, 0.1437], ["C", "2i", 0.1074, 0.432, 0.6672], ["C", "2i", 0.2581, 0.5667, 0.2412], ["C", "2i", 0.1665, 0.6441, 0.9368], ["C", "2i", 0.1651, 0.4946, 0.5867], ["C", "2i", 0.2365, 0.4161, 0.8963], ["H", "2i", 0.1109, 0.0958, 0.2973], ["H", "2i", 0.1179, 0.0215, 0.0543], ["H", "2i", 0.1983, 0.9485, 0.4245], ["H", "2i", 0.0452, 0.3836, 0.5527], ["H", "2i", 0.234, 0.7767, 0.2355], ["H", "2i", 0.2963, 0.2563, 0.4451], ["H", "2i", 0.15, 0.224, 0.6786], ["H", "2i", 0.2889, 0.6824, 0.9822], ["H", "2i", 0.2409, 0.5332, 0.7], ["H", "2i", 0.4427, 0.1511, 0.3178], ["H", "2i", 0.4662, 0.4934, 0.2309], ["H", "2i", 0.3774, 0.445, 0.5729], ["H", "2i", 0.5112, 0.8941, 0.118], ["O", "2i", 0.1078, 0.7645, 0.5704], ["O", "2i", 0.4109, 0.123, 0.1647], ["O", "2i", 0.4466, 0.2574, 0.9169], ["N", "2i", 0.1096, 0.4777, 0.1793], ["N", "2i", 0.1729, 0.4865, 0.3136], ["N", "2i", 0.1026, 0.3566, 0.8403]], "relaxed_in": "r²SCAN+rVV10", "starting_structure": "a measured one from the Crystallography Open Database"}, "values": {"sites": {"C1": {"Vzz_1e21_V_per_m2": 2.77, "asymmetry": 0.43}, "C2": {"Vzz_1e21_V_per_m2": 3.7, "asymmetry": 0.26}, "C3": {"Vzz_1e21_V_per_m2": 2.2, "asymmetry": 0.21}, "C4": {"Vzz_1e21_V_per_m2": 2.4, "asymmetry": 0.97}, "C5": {"Vzz_1e21_V_per_m2": 2.17, "asymmetry": 0.15}, "C6": {"Vzz_1e21_V_per_m2": 3.71, "asymmetry": 0.88}, "C7": {"Vzz_1e21_V_per_m2": 3.37, "asymmetry": 0.34}, "C8": {"Vzz_1e21_V_per_m2": 3.62, "asymmetry": 0.23}, "C9": {"Vzz_1e21_V_per_m2": -2.23, "asymmetry": 0.34}, "H1": {"Vzz_1e21_V_per_m2": 2.6, "asymmetry": 0.05, "isotope": "2H", "quadrupole_coupling_size_MHz": 0.179, "highest_NQR_line_MHz": 0.137}, "H2": {"Vzz_1e21_V_per_m2": 2.91, "asymmetry": 0.07, "isotope": "2H", "quadrupole_coupling_size_MHz": 0.201, "highest_NQR_line_MHz": 0.154}, "H3": {"Vzz_1e21_V_per_m2": 2.73, "asymmetry": 0.08, "isotope": "2H", "quadrupole_coupling_size_MHz": 0.189, "highest_NQR_line_MHz": 0.145}, "H4": {"Vzz_1e21_V_per_m2": 2.57, "asymmetry": 0.07, "isotope": "2H", "quadrupole_coupling_size_MHz": 0.178, "highest_NQR_line_MHz": 0.136}, "H5": {"Vzz_1e21_V_per_m2": 2.68, "asymmetry": 0.07, "isotope": "2H", "quadrupole_coupling_size_MHz": 0.186, "highest_NQR_line_MHz": 0.143}, "H6": {"Vzz_1e21_V_per_m2": 2.63, "asymmetry": 0.07, "isotope": "2H", "quadrupole_coupling_size_MHz": 0.181, "highest_NQR_line_MHz": 0.139}, "H7": {"Vzz_1e21_V_per_m2": 2.72, "asymmetry": 0.06, "isotope": "2H", "quadrupole_coupling_size_MHz": 0.188, "highest_NQR_line_MHz": 0.144}, "H8": {"Vzz_1e21_V_per_m2": 2.71, "asymmetry": 0.06, "isotope": "2H", "quadrupole_coupling_size_MHz": 0.188, "highest_NQR_line_MHz": 0.143}, "H9": {"Vzz_1e21_V_per_m2": 2.65, "asymmetry": 0.05, "isotope": "2H", "quadrupole_coupling_size_MHz": 0.183, "highest_NQR_line_MHz": 0.139}, "H10": {"Vzz_1e21_V_per_m2": 2.72, "asymmetry": 0.07, "isotope": "2H", "quadrupole_coupling_size_MHz": 0.188, "highest_NQR_line_MHz": 0.144}, "H11": {"Vzz_1e21_V_per_m2": 2.72, "asymmetry": 0.09, "isotope": "2H", "quadrupole_coupling_size_MHz": 0.188, "highest_NQR_line_MHz": 0.145}, "H12": {"Vzz_1e21_V_per_m2": 2.71, "asymmetry": 0.07, "isotope": "2H", "quadrupole_coupling_size_MHz": 0.187, "highest_NQR_line_MHz": 0.144}, "H13": {"Vzz_1e21_V_per_m2": 1.87, "asymmetry": 0.22, "isotope": "2H", "quadrupole_coupling_size_MHz": 0.13, "highest_NQR_line_MHz": 0.104}, "O1": {"Vzz_1e21_V_per_m2": -18.6, "asymmetry": 0.87, "isotope": "17O", "quadrupole_coupling_size_MHz": 11.5, "highest_NQR_line_MHz": 3.12}, "O2": {"Vzz_1e21_V_per_m2": 11.7, "asymmetry": 0.98, "isotope": "17O", "quadrupole_coupling_size_MHz": 7.27, "highest_NQR_line_MHz": 1.93}, "O3": {"Vzz_1e21_V_per_m2": 14.3, "asymmetry": 0.45, "isotope": "17O", "quadrupole_coupling_size_MHz": 8.86, "highest_NQR_line_MHz": 2.56}, "N1": {"Vzz_1e21_V_per_m2": -6.64, "asymmetry": 0.75, "Vzz_axis": "at 90° to its shortest bond (to N)", "isotope": "14N", "quadrupole_coupling_size_MHz": 3.28, "highest_NQR_line_MHz": 3.08}, "N2": {"Vzz_1e21_V_per_m2": -11.1, "asymmetry": 0.08, "Vzz_axis": "at 76° to its shortest bond (to C)", "isotope": "14N", "quadrupole_coupling_size_MHz": 5.49, "highest_NQR_line_MHz": 4.23}, "N3": {"Vzz_1e21_V_per_m2": -9.33, "asymmetry": 0.76, "Vzz_axis": "at 43° to its shortest bond (to C)", "isotope": "14N", "quadrupole_coupling_size_MHz": 4.61, "highest_NQR_line_MHz": 4.33}}}, "ground_state": {"method": "r²SCAN+rVV10", "program": "dft", "energy_above_hull_meV_per_atom": 246, "magnetic_order": "none"}, "notes_on_the_results": {"notes": ["By Löwdin's projections, N1's p orbital along the axis of Vzz holds 1.47 electrons, and the two across it 1.14 each on average; N2's p orbital along the axis of Vzz holds 1.69 electrons, and the two across it 1.13 each on average; N3's p orbital along the axis of Vzz holds 1.56 electrons, and the two across it 1.12 each on average. These counts move charge from anions to cations, so they compare only between sites with like neighbours, and to about 0.03 electron. In our tests such counts followed large changes of a gradient, but not always those of about 10%.", "Where the asymmetry is near 1, Vzz's sign and axis say little.", "The remaining notes are on the crystal's structure and ground state.", "The crystal's relaxation moved far from the starting structure.", "Its volume ends 8% smaller than in the measured structure from which it began. The calculation leaves out thermal and zero-point expansion."]}, "run_times": {"this_property": ["r²SCAN+rVV10 single point with electric field gradients (56 atoms, 80 k-points): 21 s on 16 vCPUs (AMD EPYC).", "r²SCAN+rVV10 single point (56 atoms, 80 k-points): 38 s on 16 vCPUs (AMD EPYC).", "Together these used 16 vCPU-minutes."]}}